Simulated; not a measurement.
{"formula": "MgPd3P", "space_group": "P2_1/c", "property": "electric field gradients and quadrupole couplings", "method": {"name": "r²SCAN", "program": "dft", "known_error": "In our tests on 74 crystals, 83 quadrupole couplings of various elements lay typically 10% from the measured ones, and within 25% four times in five, though small ones can be far off."}, "notes": ["The gradients are for atoms at rest. Vzz is the tensor's principal value of largest size. A coupling is the size of eQVzz/h, for the isotope's tabulated quadrupole moment Q (Stone, IAEA, INDC(NDS)-0833, 2021). A site's number counts its element's sites in the structure's order."], "caution": "Some of these results are doubtful; see the notes after them.", "values": {"sites": {"Mg": {"Vzz_1e21_V_per_m2": -1.97, "asymmetry": 0.59, "Vzz_axis": "at 26° to its shortest bond (to Pd)", "isotope": "25Mg", "quadrupole_coupling_size_MHz": 9.46, "highest_NQR_line_MHz": 2.68}, "Pd1": {"Vzz_1e21_V_per_m2": null}, "Pd2": {"Vzz_1e21_V_per_m2": null}, "Pd3": {"Vzz_1e21_V_per_m2": null}, "P": {"Vzz_1e21_V_per_m2": -3.58, "asymmetry": 0.82}}}, "structure": {"cell": {"a": 7.514, "b": 5.226, "c": 9.238, "beta": 119.79}, "sites": [["Mg", "4e", 0.1802, 0.2333, 0.0777], ["Pd", "4e", 0.0266, 0.5107, 0.2717], ["Pd", "4e", 0.3448, 0.7243, 0.2321], ["Pd", "4e", 0.3878, 0.2158, 0.4103], ["P", "4e", 0.2591, 0.6892, 0.9553]], "relaxed_in": "r²SCAN", "starting_structure": "a calculated one from the Alexandria database"}, "ground_state": {"method": "r²SCAN", "program": "dft", "energy_above_hull_meV_per_atom": 64, "magnetic_order": "none"}, "notes_on_the_results": {"notes": ["In 10²¹ V/m², Vzz comes out as +9.76 (asymmetry 0.85) at Pd1, −4.27 (asymmetry 0.24) at Pd2 and −4.6 (asymmetry 0.98) at Pd3. That isn't given as a value, since it's what is left of large parts that cancel, on which our codes have disagreed.", "At P, a coarser mesh of k-points may change the gradient by up to a quarter, or by 0.04 × 10²¹ V/m² where it is small.", "Where the asymmetry is near 1, Vzz's sign and axis say little."]}, "run_times": {"this_property": ["r²SCAN single point with electric field gradients, 2 runs (20 atoms): 40 s (294 k-points) and 57 s (588 k-points) on 16 vCPUs (Intel Xeon)."]}}